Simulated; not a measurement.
{"formula": "GdPu2H8", "space_group": "Immm", "property": "magnetic ground state among collinear orders", "method": {"name": "r²SCAN", "program": "dft", "known_error": "On compounds of Ce, Yb and the actinides in our tests, it told rightly whether a magnet has a net moment or is an antiferromagnet in 29 of 41, and gave moments to 30 of 43 that have no magnetic order."}, "notes": ["The moments are spins alone, and a site's is that within a sphere whose radius is about 0.4 of its atom's shortest bond.", "The values with spin–orbit coupling rest on a further run, with no atom moved and the spins started along c. All the others leave it out. A small change in an actinide's spin doesn't show that the coupling matters little.", "A partly filled 5f shell has several states in r²SCAN, and a calculation can end in one that is up to 0.1 eV per atom above the lowest, with another gap and another ranking of the magnetic orders. In our tests, r²SCAN's volumes for metals with moments on plutonium ran from 6% too small to 10% too large.", "The moments on plutonium are the spins alone, without the orbital moment, which opposes the spin and is usually as large or larger. The real moments on plutonium, and their order, may be quite different, and in many such metals they vanish. With five 5f electrons plutonium's real moment is about 1 μB at most, and with six it is zero, so a larger spin here doesn't mean a larger real moment.", "The fillings of the 5f orbitals in these states weren't compared, so some of the difference between them may not be a coupling of the spins.", "DFT can miss strong correlation in the 5f bands of plutonium, so the real states at the Fermi level may be quite different.", "r²SCAN can give a metal moments that are too large, or that the real one lacks, and can choose the wrong order."], "caution": "Some of these results are doubtful; see the notes after them.", "structure": {"cell": {"a": 3.765, "b": 5.273, "c": 11.261}, "sites": [["Gd", "2a", 0, 0, 0], ["Pu", "4i", 0, 0, 0.3246], ["H", "4h", 0, 0.2339, 0.5], ["H", "4j", 0.5, 0, 0.1729], ["H", "8l", 0, 0.2617, 0.1547]], "relaxed_in": "r²SCAN", "starting_structure": "a guess, made by putting other elements into another crystal's structure, and relaxing or resizing it with learned potentials"}, "values": {"magnetic_order": "antiferromagnetic", "kind_of_order_is_decided_in_this_method": true, "net_moment_μB_per_formula_unit": 0.0, "site_moments_μB": {"Gd": [6.84, -6.84], "Pu": [4.41, -4.41]}, "with_spin_orbit": {"sizes_of_spin_moments_μB": {"Gd": 6.81, "Pu": 4.22}}, "without_it_on_the_same_k_points": {"sizes_of_spin_moments_μB": {"Gd": 6.84, "Pu": 4.41}}, "list_of_orders": [{"order": "the ground state's order (spins opposed in none of the Pu–Pu pairs at 3.63 Å, none at 3.78 Å, all at 4.01 Å and half of the Gd–Pu pairs at 3.66 Å)", "energy_meV_per_magnetic_atom": -19.1}, {"order": "spins opposed in half of the Pu–Pu pairs at 3.63 Å, none at 3.78 Å, all at 4.01 Å and none of the Gd–Pu pairs at 3.66 Å", "energy_meV_per_magnetic_atom": -5.0}, {"order": "parallel spins", "energy_meV_per_magnetic_atom": 0}, {"order": "Gd opposed to Pu (spins opposed in none of the Pu–Pu pairs at 3.63 Å, none at 3.78 Å, none at 4.01 Å and all of the Gd–Pu pairs at 3.66 Å)", "energy_meV_per_magnetic_atom": 9.7}, {"order": "spins opposed in all of the Pu–Pu pairs at 3.63 Å, none at 3.78 Å, none at 4.01 Å and none of the Gd–Pu pairs at 3.66 Å", "energy_meV_per_magnetic_atom": 17.2}]}, "ground_state": {"method": "r²SCAN", "program": "dft", "energy_above_hull_meV_per_atom": 7}, "notes_on_the_results": {"notes": ["By their coarse meshes of k-points, the list's energies can be several meV off.", "Pu spins are parallel out to 3.76 Å, and opposed in all of the Pu–Pu pairs at 3.95 Å and in none at 5.27 Å. Gd spins are parallel out to 6.48 Å, and opposed in all of the Gd–Gd pairs at 6.50 Å and in none at 7.53 Å. The spins form (001) layers 1.7 to 2.0 Å apart, three up and three down.", "This is the lowest state found from 13 collinear starts. The list's distances and energies, per Gd or Pu atom, are from rougher runs with fewer k-points, on the structure relaxed from parallel spins. With the two compared states relaxed and with the full k-points, this state lies 21 meV per Gd or Pu atom below parallel spins. The list leaves out further states, from +8.8 up.", "Spin–orbit coupling takes the ground state's density of states at the Fermi level from 0.30 to 0.41 per eV per atom."]}}